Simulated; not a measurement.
{"formula": "CdRuTeO6", "space_group": "P-31c", "property": "altermagnetism and spin splitting", "method": {"name": "r²SCAN", "program": "dft", "known_error": "Its classing of a given order agreed with a second analysis for all 137 antiferromagnets in our tests, so it is as sure as the calculated order and structure."}, "notes": ["These values belong to the calculated collinear order, which may well not be the real one, and another order would have others.", "The values leave out spin–orbit coupling.", "The remaining notes are on the crystal's structure and ground state.", "The magnetic orders were compared without spin–orbit coupling, which is strong on Ru, and can change which is lowest.", "r²SCAN can choose the wrong magnetic order, or give one to a crystal that really has none."], "caution": "The crystal's structure or ground state is in some doubt; see the notes after the results.", "structure": {"cell": {"a": 5.208, "c": 9.578}, "sites": [["Cd", "2b", 0, 0, 0], ["Ru", "2c", "1/3", "2/3", 0.25], ["Te", "2d", "2/3", "1/3", 0.25], ["O", "12i", 0.0054, 0.3674, 0.6394]], "relaxed_in": "r²SCAN", "starting_structure": "a calculated one from the Alexandria database"}, "values": {"is_altermagnet": false, "largest_spin_moment_within_a_sphere_μB": 1.13}, "ground_state": {"method": "r²SCAN", "program": "dft", "energy_above_hull_meV_per_atom": 14, "magnetic_order": "antiferromagnetic"}, "notes_on_the_results": {"notes": ["In the calculated order, spins are parallel out to 5.21 Å, and opposed in all of the Ru–Ru pairs at 5.65 Å and in all at 7.69 Å. The real crystal's pattern can be another.", "It isn't an altermagnet, since an inversion takes one spin's atoms to the other's, which makes the two spins' bands the same at every k-point. None of the orders that were searched is one.", "The remaining notes are on the crystal's structure and ground state.", "A distortion to a lower symmetry strains the crystal by up to 1.1% and shifts atoms by up to 0.04 Å, which is averaged out in the structure that is given.", "Without a U, the gap in r²SCAN of a compound with moments on an open d shell can be several times too narrow."]}}